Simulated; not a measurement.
{"formula": "Bi2TeS2", "space_group": "R-3m", "property": "infrared spectrum", "method": {"name": "r²SCAN+rVV10, from the harmonic vibrations at Γ and the Born charges, with the response to a field in r²SCAN", "program": "dft", "known_error": "In our tests of r²SCAN on 200 measured infrared and Raman lines of 41 crystals, half of the frequencies were within 1.6% and nine in ten within 7%, soft ones worst, but no intensity was compared with a measurement."}, "notes": ["By symmetry, the optical modes are 2A1g + 2Eg, seen in Raman spectra alone; and 2A2u + 2Eu, seen in infrared spectra alone.", "Only a few kinds of bond are examined in naming a mode's motion, so it may also stretch others.", "The lines are at their harmonic, transverse frequencies. Stability away from Γ wasn't calculated. Intensities are areas, averaged over directions and for a mole of the formula as it's written. A relative one has the largest as 100, and is null where symmetry forbids the line. Brackets give the direction of the field that is absorbed. Only the main shares of the kinetic energy are given.", "The remaining notes are on the crystal's structure and ground state.", "The ground state's two gaps alone don't show whether spin–orbit coupling has inverted the bands.", "Without spin–orbit coupling, the gap in r²SCAN+rVV10 of a compound of Pb, Bi or Po can be far wider than the real one, as it is in PbTe and Bi₂Te₃.", "With spin–orbit coupling a gap in r²SCAN+rVV10 is usually too narrow, unless the bands are inverted, so it needn't be nearer the real one than the gap without."], "caution": "Some of these results are doubtful; see the notes after them.", "structure": {"cell": {"a": 4.156, "c": 29.013}, "sites": [["Bi", "6c", 0, 0, 0.4077], ["Te", "3a", 0, 0, 0], ["S", "6c", 0, 0, 0.2127]], "relaxed_in": "r²SCAN+rVV10", "starting_structure": "a calculated one from the Open Quantum Materials Database"}, "values": {"infrared_active_lines": 4, "strongest_line_cm-1": 166, "its_intensity_km_per_mol": 2411, "total_intensity_km_per_mol": 4447, "highest_polar_longitudinal_frequency_cm-1": 246, "lines": [{"frequency_cm-1": 44, "symmetry": "Eg", "relative_intensity": null, "raman_active": true, "kinetic_energy": "Bi 94%"}, {"frequency_cm-1": 64, "symmetry": "Eu (⊥ c)", "relative_intensity": 76, "raman_active": false, "kinetic_energy": "Te 65%, Bi 29%"}, {"frequency_cm-1": 80, "symmetry": "A1g", "relative_intensity": null, "raman_active": true, "kinetic_energy": "Bi 88%"}, {"frequency_cm-1": 129, "symmetry": "A2u (∥ c)", "relative_intensity": 4, "raman_active": false, "kinetic_energy": "Te 79%, Bi 20%"}, {"frequency_cm-1": 166, "symmetry": "Eu (⊥ c)", "relative_intensity": 100, "raman_active": false, "kinetic_energy": "S 84%", "motion": "stretches Bi–S"}, {"frequency_cm-1": 204, "symmetry": "Eg", "relative_intensity": null, "raman_active": true, "kinetic_energy": "S 94%", "motion": "stretches Bi–S"}, {"frequency_cm-1": 222, "symmetry": "A2u (∥ c)", "relative_intensity": 4, "raman_active": false, "kinetic_energy": "S 88%", "motion": "stretches Bi–S"}, {"frequency_cm-1": 243, "symmetry": "A1g", "relative_intensity": null, "raman_active": true, "kinetic_energy": "S 88%", "motion": "stretches Bi–S"}]}, "ground_state": {"method": "r²SCAN+rVV10", "program": "dft", "energy_above_hull_meV_per_atom": 87, "magnetic_order": "none"}, "notes_on_the_results": {"notes": ["The Born charges, as means over directions and each element's atoms, are 5.55 for Bi, −3.67 for Te and −3.71 for S. A line's dipole needn't follow from the mean Born charges, since their principal values run from 2.50 to 7.07 for Bi, from −4.11 to −2.79 for Te and from −5.02 to −1.11 for S.", "Spin–orbit coupling more than halves the gap in r²SCAN+rVV10, so these values, which leave it out, may be far off."]}, "run_times": {"this_property": ["r²SCAN+rVV10 finite-difference Γ-point phonons with their ground state (5 atoms, 200 k-points): 15 s on 16 vCPUs (AMD EPYC).", "r²SCAN DFPT permittivity and Born charges with their ground state (5 atoms, 200 k-points, further k-points of its own for the field's response): 15 s on 16 vCPUs (AMD EPYC).", "Together these used 8.0 vCPU-minutes."]}}